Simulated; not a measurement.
{"material": "amorphous Si₇₂Ca₁₇Y₁₁ oxynitride with 59% N", "nominal_atomic_percent": {"Ca": 7.17, "N": 34.11, "O": 23.71, "Si": 30.37, "Y": 4.64}, "how_its_cells_were_made": "The learned potential PET-MAD-S 1.6 cooled 6 melts of about 100 atoms (starting temperature 3700 to 4200 K) at 81 to 92 K/ps, with its pressure corrected to DFT's, to 45% of their starting temperature, and then to 300 K in a few ps. VASP, in r²SCAN+rVV10 without spin, then relaxed each glass's atoms and volume at 0 K. Springs kept the hot anions from pairing. So fast a quench leaves more disorder than a real glass has, and the composition may really crystallise or unmix.", "cell": "Number 4 of 6. One cell's values scatter about the glass's.", "atoms_in_the_cell": {"Ca": 7, "N": 35, "O": 24, "Si": 31, "Y": 5}, "structure": {"method": "A learned potential's quench, last relaxed in r²SCAN+rVV10 by our DFT code.", "cubic_cell_side_angstrom": 11.022, "positions_angstrom": {"Ca": [[8.82, 4.18, 3.35], [5.63, 4.13, 7.65], [8.54, 1.79, 6.36], [9.18, 4.23, 9.78], [2.17, 2.24, 7.4], [0.97, 7.65, 5.59], [3.53, 5.95, 10.86]], "N": [[5.19, 9.23, 8.02], [0.44, 0.73, 7.96], [8.73, 8.56, 0.9], [0.62, 4.99, 3.54], [1.76, 2.62, 4.62], [8.94, 1.85, 8.9], [6.31, 3.9, 3.14], [9.93, 4.05, 5.79], [10.44, 1.33, 4.02], [1.98, 0.05, 3.44], [0.15, 3.43, 8.46], [9.24, 2.27, 1.69], [3.72, 10.63, 6.0], [7.23, 8.23, 4.04], [4.77, 1.91, 4.69], [1.32, 4.67, 6.29], [7.8, 6.24, 5.51], [6.38, 11.02, 6.02], [5.01, 7.95, 5.68], [1.02, 10.06, 5.66], [3.58, 4.19, 3.17], [10.13, 6.03, 7.44], [4.69, 1.7, 7.68], [6.87, 10.98, 8.67], [3.33, 5.89, 7.77], [10.56, 8.83, 7.46], [7.6, 8.66, 6.81], [0.77, 8.7, 2.44], [2.81, 6.27, 4.78], [3.07, 8.86, 3.97], [3.43, 8.0, 9.74], [5.41, 5.65, 1.21], [7.57, 1.73, 3.84], [9.81, 8.15, 4.96], [8.59, 10.65, 2.69]], "O": [[3.78, 3.96, 5.92], [5.47, 0.51, 1.64], [5.02, 6.54, 3.45], [1.08, 7.1, 8.84], [5.38, 9.19, 2.49], [7.35, 6.6, 10.77], [9.36, 7.73, 9.38], [4.26, 10.93, 9.78], [5.37, 5.0, 9.7], [8.07, 0.2, 0.07], [0.05, 1.99, 10.52], [9.9, 6.07, 0.19], [2.28, 6.17, 1.86], [3.2, 9.88, 1.28], [7.43, 4.03, 0.19], [10.49, 10.93, 0.95], [2.69, 8.4, 7.12], [6.31, 1.8, 10.06], [0.96, 1.99, 1.9], [9.51, 10.61, 6.22], [7.91, 4.66, 7.85], [8.97, 6.37, 2.93], [6.83, 3.26, 5.87], [5.46, 9.19, 0.01]], "Si": [[6.73, 7.71, 5.6], [4.82, 10.1, 1.27], [9.23, 8.96, 6.36], [2.69, 7.32, 8.41], [2.48, 10.28, 4.89], [0.53, 4.01, 4.91], [7.79, 0.93, 9.65], [3.49, 3.07, 4.5], [6.35, 2.77, 4.43], [10.98, 4.53, 7.25], [6.63, 9.98, 7.36], [8.6, 7.23, 4.25], [0.08, 10.45, 6.99], [8.72, 5.29, 6.62], [10.57, 7.41, 8.37], [10.64, 1.87, 8.92], [5.36, 0.86, 9.0], [2.89, 5.32, 6.28], [4.15, 9.07, 6.72], [5.09, 4.99, 2.73], [8.87, 7.28, 10.84], [6.38, 5.22, 10.91], [4.0, 7.46, 4.37], [9.01, 1.28, 3.09], [1.04, 1.51, 3.47], [8.98, 10.22, 1.08], [4.53, 9.25, 9.64], [2.28, 5.36, 3.27], [4.92, 0.89, 6.16], [10.67, 1.57, 0.99], [2.22, 9.52, 2.54]], "Y": [[6.88, 2.22, 1.3], [10.59, 9.99, 3.77], [6.57, 10.55, 3.76], [0.04, 6.74, 1.93], [6.64, 7.6, 1.85]]}}, "density": {"method": "The volume that VASP's r²SCAN+rVV10 gave after the learned potential's quench.", "known_error": "It was 4% from the measured density (root mean square) in 45 oxide glasses and dense films.", "g_per_cm3": 3.06}, "thermal_conductivity": {"method": "Calculated by the harmonic theory of Allen and Feldman, in r²SCAN+rVV10 without spin, by our plane-wave PAW DFT code. That relaxed the cell's atoms again at its volume, to 0.003 eV/Å, and found its force constants by perturbation theory, at 500 eV and Γ. They were interpolated to 4×4×4 wavevectors, with the long-ranged forces of the Born charges. A mode's diffusivity sums its couplings to the others by the heat flux, and we gave that sum's delta function a Gaussian's standard deviation of 1.5 meV, which is four spacings of the lower half of the modes. The modes have Bose–Einstein statistics, and the structure is frozen at every temperature. Anharmonicity, the long free paths of sound waves, any electrons' heat and a film's interfaces are left out.", "known_error": "It usually reads low, and it failed its check on films. For about 55 bulk oxide glasses at room temperature, it gave a median 0.8 of the measured value, and 0.65 to 1.1 for eight in ten. About a quarter of those were measured as diffusivities, which we multiplied by our own heat capacities. For 19 oxide and nitride films the median was 0.8 too, but that range was 0.5 to 1.6, and it predicted the changes between one laboratory's films no better than assuming none. In–Zn and In–Ga–Zn oxides read 0.45 to 0.75, and no oxide of Hf or Zr could be checked. Other temperatures are nearly unchecked, and the cold values can be much lower still, as Si₃N₄'s was at 100 K.", "at_300_k_w_per_m_k": 0.875, "along_x_y_and_z_at_300_k_w_per_m_k": [0.93, 0.845, 0.85], "by_temperature_w_per_m_k": {"100 K": 0.388, "150 K": 0.569, "200 K": 0.702, "250 K": 0.801, "300 K": 0.875, "400 K": 0.975, "500 K": 1.04, "600 K": 1.07}}, "dielectric_response": {"method": "Perturbation theory in r²SCAN+rVV10 by our DFT code, on a shifted 2×2×2 mesh, with the ions' part from the harmonic modes at Γ. One soft mode can dominate that part in a cell.", "known_error": "These weren't themselves checked against measurements. In 356 oxide cells both constants were a median 2% above those of a method in VASP, whose static constant erred by about 25% against measured oxides. That one was 1.6 to 1.8 times too high for five of nine films with much La or Zr, and only 0.4 to 0.6 of the four highest measured constants, those of Nb₂O₅, SrTa₂O₆, LaLuO₃ and a bismuth borate.", "electronic_dielectric_constant": 3.44, "static_dielectric_constant": 9.16, "mean_born_charges_e": {"Ca": 2.43, "N": -2.34, "O": -1.99, "Si": 3.08, "Y": 3.44}}, "run_times": ["r²SCAN+rVV10 relaxation, perturbation theory with a field and Allen–Feldman sums in our DFT code (102 atoms): 396 s on 16 vCPUs (AMD EPYC)."]}